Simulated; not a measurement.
{"formula": "LiAgPuCl6", "space_group": "P-31c", "property": "relaxed structure and formation energy", "method": {"name": "r²SCAN+U (U = 1 eV on Pu)", "program": "dft", "known_error": "On 18 oxides and halides of Np and Pu in our tests, each left out of the fit of its elements' energies, it missed measured formation enthalpies by 0.04 eV per atom on average, but, partly against estimated enthalpies, it put some halides 0.05 to 0.27 too low."}, "notes": ["A learned potential took the relaxation's first steps, and DFT finished it. No distortion of lower symmetry was looked for, except any that an order of spins or orbitals brings, so the crystal may be unstable against one.", "The values with spin–orbit coupling rest on a further run, with no atom moved and the spins started along c. All the others leave it out.", "The hull is built from a list of measured and predicted phases of these elements, in the same method. Most of those were relaxed by a learned potential and then loosely by DFT, which in a few left the potential's cell as it was.", "The energies of the metals with a U, and of O₂, F₂ and Cl₂, each have a shift that is fitted to measured formation enthalpies.", "The density takes Pu's mass number as 244.", "The formation energy is relative to bcc Li, fcc Ag, Pu's fitted energy and Cl₂'s fitted energy.", "Our list of phases has no other structure of this formula, so none was compared.", "The moments on plutonium are the spins alone, without the orbital moment, which opposes the spin and is usually as large or larger. The real moments on plutonium, and their order, may be quite different, or they may vanish.", "Plutonium has no stable isotope, so this crystal is radioactive.", "The formation energy isn't corrected for spin–orbit coupling.", "In our tests on NpO₂ and PuO₂, the gap in r²SCAN+U was 0.9 to 1.4 eV too narrow (against the measured gaps in McCleskey et al., J. Appl. Phys. 113, 013515, 2013).", "r²SCAN+U can choose the wrong magnetic order, or give one to a crystal that really has none."], "caution": "Some of these results are doubtful; see the notes after them.", "structure": {"cell": {"a": 6.579, "c": 11.992}, "sites": [["Li", "2c", "1/3", "2/3", 0.25], ["Ag", "2b", 0, 0, 0], ["Pu", "2d", "2/3", "1/3", 0.25], ["Cl", "12i", 0.0044, 0.3476, 0.1292]], "relaxed_in": "r²SCAN+U (U = 1 eV on Pu)", "before_relaxation": {"source": "a calculated one from the Alexandria database", "space_group": "P-31c", "cell": {"a": 6.606, "c": 12.205}, "sites": [["Li", "2c", "1/3", "2/3", 0.25], ["Ag", "2b", 0, 0, 0], ["Pu", "2d", "2/3", "1/3", 0.25], ["Cl", "12i", 0.0003, 0.3466, 0.1301]]}}, "values": {"formation_energy_eV_per_atom": -1.736, "energy_above_hull_meV_per_atom": 0, "band_gap_eV": 1.0, "gap_is_direct": true, "least_direct_gap_eV": 1.0, "density_g_per_cm3": 4.22, "volume_Å3_per_atom": 24.97, "magnetic_order": "ferromagnetic", "kind_of_order_is_decided_in_this_method": false, "net_moment_μB_per_formula_unit": 4.0, "band_gap_with_spin_orbit_eV": 0.99, "dimensions_of_bonding": 3, "is_polar": false, "nearest_neighbours_Å": {"Li–Cl": 2.58, "Pu–Cl": 2.61, "Ag–Cl": 2.75}, "neighbours": {"Li": "6 Cl at 2.58 Å [LiCl₆ octahedron]", "Ag": "6 Cl at 2.75 Å [AgCl₆ octahedron]", "Pu": "6 Cl at 2.61 Å [PuCl₆ octahedron, angles 85 to 92°]", "Cl": "1 Li at 2.58 Å, 1 Pu at 2.61 Å and 1 Ag at 2.75 Å"}, "shortest_distances_of_other_pairs_Å": {"Li–Pu": 3.8}, "lowest_mixture_of_other_formulas": [{"formula": "Li2PuCl6", "space_group": "P4_2/mnm", "share_of_atoms": 0.5, "formation_energy_eV_per_atom": -2.042, "structure_is_from": "Alexandria"}, {"formula": "Ag3Cl4", "space_group": "P-1", "share_of_atoms": 0.259, "formation_energy_eV_per_atom": -0.613, "structure_is_by_analogy": true}, {"formula": "PuCl3", "space_group": "P6_3/m", "share_of_atoms": 0.148, "formation_energy_eV_per_atom": -2.461, "structure_is_from": "the Materials Project"}, {"formula": "PuCl4", "space_group": "I4_1/a", "share_of_atoms": 0.093, "formation_energy_eV_per_atom": -2.027, "structure_is_by_analogy": true}], "energy_above_that_mixture_meV_per_atom": -3}, "notes_on_the_results": {"notes": ["The lowest orders that were compared lie within 1 meV per magnetic atom of each other, so in this method the crystal would order only below about 10 K, if at all, unless other pairs of spins couple more strongly.", "Through its 6 Cl, Li shares edges with 3 Pu, and corners with 6 Ag. Through its 6 Cl, Ag shares corners with 6 Li and 6 Pu. Through its 6 Cl, Pu shares edges with 3 Li, and corners with 6 Ag.", "The magnetic order is undecided, since the lowest states are too close to rank with confidence.", "An order of the f orbitals strains the crystal by up to 0.7% and shifts atoms by up to 0.06 Å, which is averaged out in the structure that is given.", "Occupations of the f shells' natural orbitals, out of 1 for each spin, with U = 1 eV on Pu: Pu, majority 0.99 × 4, 0.21, 0.19, 0.10 and minority 0.12, 0.11, 0.09, 0.04, 0.03 × 2, 0.00. These 5f orbitals are found without spin–orbit coupling, which would mix them, so the real states are combinations of them.", "The electrons with a U may settle in several states, and this is the lowest that a search found in this cell. The orbitals with a U have less symmetry than the starting structure, and the atoms were free to follow.", "The band gap is direct, at M. Both edges of the gap belong to the majority spin."]}, "run_times": {"relaxation_and_ground_state": ["The learned potential PET-OMat, first guess at the structure, which DFT may not use (18 atoms): 12 s on 4 vCPUs (AMD EPYC).", "r²SCAN+U single point, 11 runs (18 atoms, spin-polarised): from 62 s (18 k-points, light settings) to 19 min (24 k-points) on 4 vCPUs (Intel Xeon), summing to 44 min.", "r²SCAN+U single point, 10 runs (spin-polarised, light settings): from 24 s (18 atoms, 24 k-points) to 3.2 min (72 atoms, 6 k-points) on 16 vCPUs (Intel Xeon), summing to 14 min.", "r²SCAN+U single point (72 atoms, 32 k-points, spin-polarised): 11 min on 32 vCPUs (Intel Xeon).", "r²SCAN+U search for the lowest filling of the orbitals, 3 runs (18 atoms, 12 k-points, spin-polarised, light settings): 89 s to 13 min each on 4 vCPUs (Intel Xeon), summing to 27 min.", "r²SCAN+U relaxation, 7 runs (18 atoms, spin-polarised): from 2.8 min (24 k-points, 5 steps) to 13 min (24 k-points, 9 steps) on 16 vCPUs (Intel Xeon), summing to 57 min.", "r²SCAN+U single point with band energies, 3 runs (18 atoms, spin-polarised): from 79 s (32 k-points, bands at 15 k-points) to 4.1 min (128 k-points, bands at 78 k-points) on 16 vCPUs (Intel Xeon), summing to 8.4 min.", "r²SCAN+U+SOC single point with band energies (18 atoms, 32 k-points, bands at 15 k-points): 12 min on 16 vCPUs (Intel Xeon).", "Together these used 35 vCPU-hours."]}}